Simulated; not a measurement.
{"formula": "Tl2MnF5·H2O", "space_group": "Cmcm", "property": "surface energy and band edges", "of": {"face": "(0 1 0)", "termination": "O, with 2 H at 0.59 Å, 2 F at 1.65 Å, 2 Tl at 1.93 Å and Mn2F6 at 3.53 Å beneath it as cut"}, "method": {"name": "r²SCAN+U+rVV10 (U = 1.7 eV on Mn) on a slab, with HSE06 for the band edges that are marked so", "program": "dft", "known_error": "Magnets with a gap are untested, and on ten faces of other crystals ionisation energies were on average 0.8 eV too low in r²SCAN and 0.4 eV off in HSE06, and up to 1.7 and 1.1 too low. No slab in those tests had a U."}, "notes": ["The slab was started in the crystal's magnetic order, and no other was tried at the face.", "The band edges are the crystal's own, and leave out the face's states in the gap.", "The moments are sizes, for each element's outermost atoms, however deep those lie. Each is within a sphere whose radius is about 0.4 of its atom's shortest bond, so a change in that bond at the face changes the value by that alone.", "The cut isn't flat, but goes round some atoms.", "The cut breaks 10.2 Tl–F (2.87 Å) and 5.1 Tl–O (2.76 Å) bonds per nm², for the two new faces together.", "In the slab's middle, the orbitals that have a U started from the crystal's own filling. Near its faces they went on from a thinner slab's, which had started from that too. The free atoms were slightly shaken. The outer ions' other fillings weren't searched, and one may lie lower.", "The slab is bare and stoichiometric. A learned potential (PET-OMat) chose its cut and starting positions, from which r²SCAN+U+rVV10 relaxed it, with its middle held. A reconstruction may have been missed.", "The remaining notes are on the crystal's structure and ground state.", "In our tests on five chlorides and bromides, the gap in r²SCAN with a U was up to 1.5 eV too narrow. We have tested no fluoride, whose gap may be several eV too narrow.", "r²SCAN+U+rVV10 can choose the wrong magnetic order, or give one to a crystal that really has none."], "caution": "Some of these results are doubtful; see the notes after them.", "structure": {"cell": {"a": 9.336, "b": 7.719, "c": 8.394}, "sites": [["Tl", "8g", 0.2112, 0.293, 0.25], ["Mn", "4a", 0, 0, 0], ["O", "4c", 0, 0.5426, 0.25], ["H", "8f", 0, 0.3816, 0.6565], ["F", "4c", 0, -0.0048, 0.25], ["F", "8e", 0.1988, 0, 0], ["F", "8f", 0, 0.243, 0.005]], "relaxed_in": "r²SCAN+U+rVV10 (U = 1.7 eV on Mn)", "starting_structure": "a calculated one from the Materials Project", "slab": {"atoms": 110, "thickness_A": 19.3, "surface_cell": {"a": 8.39, "b": 9.34, "gamma": 90.0}}}, "values": {"surface_energy_J_per_m2": 0.4, "ionisation_energy_eV": 7.04, "electron_affinity_eV": 4.96, "ionisation_energy_hse06_eV": 7.6, "electron_affinity_hse06_eV": 4.22, "gap_at_face_eV": 1.94, "filled_surface_states_above_valence_top_eV": 0.14, "tensile_surface_stress_averaged_over_directions_N_per_m": 0.1, "outer_atoms_move_out_from_slab_middle_A": {"O": -0.15}, "moment_within_spheres_of_topmost_atoms_μB": {"Mn": 3.24}, "their_moment_within_spheres_in_the_crystal_μB": {"Mn": 3.28}}, "ground_state": {"method": "r²SCAN+U+rVV10", "program": "dft", "energy_above_hull_meV_per_atom": 0, "magnetic_order": "antiferromagnetic"}, "notes_on_the_results": {"notes": ["In HSE06 the crystal and the slab may have their open shells in different states, so its band edges are less sure.", "The values leave out spin–orbit coupling, which takes the crystal's gap from 2.08 to 2.06 eV, and can move both band edges.", "Another cut of this face gives 0.37 J/m²."]}, "run_times": {"this_property": ["The learned potential PET-OMat, first guess at the structure, which DFT may not use (22 atoms): 11 s on 4 vCPUs (AMD EPYC).", "The learned potential PET-OMat, screening and relaxations of candidate slabs, 4 runs (at most 96 atoms): from 2.2 min (1 face) to 15 min (12 faces) on 16 vCPUs, summing to 26 min.", "r²SCAN+U+rVV10 relaxation in a fixed cell, 11 runs (spin-polarised): from 31 s (22 atoms, 60 k-points, 5 steps) to 3.5 min (110 atoms, 6 k-points, cell with vacuum, 6 steps) on 16 vCPUs (AMD EPYC), summing to 19 min.", "r²SCAN+U+rVV10 single point, 21 runs (spin-polarised): from 10 s (22 atoms, 54 k-points) to 15 min (110 atoms, 42 k-points, cell with vacuum) on 16 vCPUs (AMD EPYC), summing to 54 min.", "r²SCAN+U+rVV10 single point with band energies, 5 runs (spin-polarised): from 8 s (22 atoms, 32 k-points, bands at 1 k-point) to 5.2 min (110 atoms, 9 k-points, bands at 17 k-points, cell with vacuum) on 16 vCPUs (AMD EPYC), summing to 16 min.", "HSE06 single point (22 atoms, 32 k-points, spin-polarised): 46 s on 16 vCPUs (AMD EPYC).", "HSE06 single point, unfinished, 2 runs (66 atoms, 4 k-points, spin-polarised, cell with vacuum): 10 to 20 h each on 16 vCPUs (AMD EPYC).", "HSE06 single point (44 atoms, 4 k-points, spin-polarised, cell with vacuum): 25 min on 16 vCPUs (AMD EPYC).", "HSE06 single point (66 atoms, 4 k-points, spin-polarised, cell with vacuum): 76 min on 32 vCPUs (Intel Xeon).", "Together these used 559 vCPU-hours.", "These runs were for 6 cuts of its faces together."]}}